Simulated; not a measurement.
{"formula": "Ca7Tl3N2", "space_group": "Cmmm", "property": "optical response and colour of a metal", "method": {"name": "r²SCAN", "program": "dft", "known_error": "In our tests on 21 metals, its reflectance near 633 nm missed the measured one by 4 percentage points in the median, but by 19 to 28 in copper, TiN and AuAl₂, and in an earlier test by 38 in VN."}, "notes": ["The spectrum is that of independent particles, without local fields or spin–orbit coupling. The free electrons' damping isn't calculated, but taken as 0.1 eV. The transitions between bands are smeared by 0.1 eV, and their lifetimes, which would smooth peaks and dips, are left out.", "A reflectance is a flat surface's at normal incidence, and the colour is that of its mirror reflection in daylight. They and ε are means over polarisations. The film is free-standing and has that mean ε, and the sunlight is AM1.5G. The sphere is far smaller than the wavelength, and a value for a range is a mean over photon energy.", "The lowest plasmon is taken as the first energy at which ε₁ rises through zero with an ε₂ under 2, or under 5 if that zero is sharp. The strongest peak of energy loss can lie far higher."], "structure": {"cell": {"a": 4.92, "b": 24.784, "c": 4.82}, "sites": [["Ca", "2a", 0, 0, 0], ["Ca", "4i", 0, 0.1965, 0], ["Ca", "4i", 0, 0.3998, 0], ["Ca", "4j", 0, 0.0987, 0.5], ["Tl", "2c", 0.5, 0, 0.5], ["Tl", "4j", 0, 0.2936, 0.5], ["N", "4i", 0, 0.1028, 0]], "relaxed_in": "r²SCAN", "starting_structure": "a measured one from the Crystallography Open Database"}, "values": {"unscreened_plasma_energy_of_free_electrons_eV": 3.31, "least_unscreened_plasma_energy_over_polarisations_eV": 1.92, "polarisation_of_plasmon_and_onset": "along c", "lowest_plasmon_eV": 7.69, "interband_onset_eV": null, "reflectance_percent": {"450 nm": 39, "550 nm": 41, "633 nm": 38, "650 nm": 38}, "permittivity_at_633_nm": {"ε1": 4.3, "ε2": 13}, "interband_ε2": {"0.5 eV": 10, "0.75 eV": 6.5, "1 eV": 5.6, "1.25 eV": 6.3, "1.5 eV": 14, "2 eV": 14, "3 eV": 6.7, "5 eV": 4.7}, "colour_CIELAB": {"L*": 69, "a*": -2, "b*": 1, "C*": 2}, "sunlight_absorbed_by_an_opaque_piece_percent": 55, "daylight_through_a_10_nm_film_percent": 37, "width_of_hyperbolic_range_eV": 0.67, "absorption_of_a_small_sphere_in_water_um2_per_um3": {"400 to 700 nm": 20, "700 to 1350 nm": 11}, "mean_interband_ε2_from_800_to_2500_nm": 7.8}, "ground_state": {"method": "r²SCAN", "program": "dft", "energy_above_hull_meV_per_atom": 7, "magnetic_order": "none"}, "notes_on_the_results": {"notes": ["The free electrons' plasma energy is 3.31 eV (2.9 along a, 1.9 along b and 4.5 along c). The plasmon is given for light polarised along c, where the crystal conducts best. That polarisation's ε₁ first rises through zero at 1.73 eV, but with an ε₂ of 3.6 that is too damped to count as a plasmon. With such a loss a zero counts only if its width is under a fifth of its energy, and this one's width is 0.96 eV. The lowest zero that is sharp, or has little loss, is the plasmon at 7.69 eV. By axis, the lowest plasmons are: 7.63 eV (a zero at 0.76 eV is too damped) along a, none under 8 eV (a zero at 0.62 eV is too damped) along b and 7.69 eV (a zero at 1.73 eV is too damped) along c.", "Up to 8 eV, the mean ε₂ of the transitions between bands has local peaks of 15 at 1.6 eV and 10 at 3.8 eV. For light polarised along c, the ε₂ of the transitions between bands is already over 1 at 0.3 eV, the lowest energy that is looked at, so no onset is given. A clear window, in which it stays under 1 just above the plasmon, is looked for only where the plasmon lies under 5 eV.", "At 633 nm, by axis, ε is 5.5 + 19i along a, 5.8 + 18i along b and 1.5 + 3.3i along c. Depending on the polarisation, it reflects 49% along a, 48% along b and 18% along c, a contrast of 31 points.", "Between 0.5 and 5 eV, a small sphere of it in water absorbs with its most prominent peak at 1.43 eV, where its cross-section for each volume is 19 μm² per μm³ and ε is −3.5 + 3.1i for the polarisation that absorbs most. By 5 eV that cross-section has risen further, to 94. The sphere's plasmon needs ε₁ near −3.5 and a small ε₂.", "From 0.78 eV to 1.45 eV the crystal is hyperbolic: ε₁ is negative for one polarisation and positive for another, and in both larger in size than ε₂. The loss matters least at 1.00 eV, where ε is 2.8 + 8.5i along a, 14 + 6.4i along b and −17 + 5.0i along c. Its lower end is set by the positive ε₁, and just beyond it ε is 5.9 + 5.9i along b. Its upper end is set by the negative ε₁, and just beyond it ε is −2.9 + 3.1i along c."]}, "run_times": {"this_property": ["r²SCAN single point with independent-particle optics (12 atoms, 243 k-points, 117 empty bands): 60 min on 4 vCPUs (AMD EPYC)."]}}